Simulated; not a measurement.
{"formula": "LiCuF4", "space_group": "P2_1/c", "property": "phonon spectrum", "method": {"name": "harmonic phonons by finite displacements in r²SCAN", "program": "The DFT code for the forces and phonopy 4.13 for the interpolation, with our own scripts for the force constants and sums", "known_error": "In our tests of r²SCAN on insulators without moments, the highest optical frequency at Γ, without any longitudinal shift, was typically 1.3% from the measured one (91 crystals) and the entropy at 298 K 1.2% (62), with nine in ten within about 6 and 4%, but one soft polar mode was 30% too low."}, "notes": ["The force constants are from frozen waves at 8 distinct wavevectors, on a superlattice that is at least 9 Å across.", "The LO–TO splitting is from Born charges and ε∞ found by perturbation theory with r²SCAN.", "The optical frequencies at Γ are without the shift of the longitudinal modes.", "On a superlattice under 10 Å across the displacements may be off by 5% or more, since it has few of the long waves on which they rest.", "The sums over the modes are given whether or not the crystal survives to each temperature, and leave out anharmonicity and thermal expansion.", "An instability between the calculated wavevectors could be missed, as could a weak one to a uniform strain.", "The Debye temperature is that of a Debye spectrum with the same mean frequency, and can lie far from the usual one, which rests on the sound waves.", "The dispersion's lines are in the reciprocal axes of the conventional cell, and run from Γ up to the wave that doubles the primitive cell. A point with * is interpolated, which is least sure for the lowest branches, and can make a real mode imaginary. At ζ = 0 the longitudinal modes have their shift for that direction. On a superlattice under 10 Å across, a low mode with * can be off by half or more, as one was in our test of HfVGe.", "Wavevectors q are in the reciprocal axes of the conventional cell.", "The remaining notes are on the crystal's structure and ground state.", "In our tests on oxides and fluorides of Cu or Ag that is beyond divalent, the gap in r²SCAN was typically 45 to 65% narrower than HSE06's, which may itself be too wide."], "values": {"has_imaginary_modes": false, "highest_frequency_cm-1": 680, "optical_frequencies_at_gamma_cm-1": [76, 114, 115, 121, 145, 150, 156, 168, 170, 180, 191, 198, 203, 246, 260, 263, 269, 324, 331, 338, 360, 361, 363, 458, 458, 462, 472, 523, 541, 637, 641, 646, 646], "highest_longitudinal_frequency_at_gamma_cm-1": 680, "frequencies_at_zone_boundary_cm-1": {"q = (1/2, 0, 0)": [61, 69, 87, 96, 110, 130, 131, 145, 145, 150, 170, 175, 190, 198, 200, 202, 257, 263, 303, 306, 309, 312, 313, 340, 360, 376, 466, 473, 482, 493, 541, 560, 623, 632, 641, 674], "q = (1/2, 1/2, 1/2)": [65, 65, 80, 80, 130, 130, 133, 133, 153, 153, 159, 159, 180, 180, 186, 186, 250, 250, 280, 280, 333, 333, 351, 351, 363, 363, 458, 458, 469, 469, 529, 529, 639, 639, 653, 653], "q = (0, 1/2, 0)": [76, 76, 91, 91, 110, 110, 143, 143, 153, 153, 164, 164, 183, 183, 191, 191, 267, 267, 284, 284, 332, 332, 336, 336, 370, 370, 458, 458, 475, 475, 531, 531, 639, 639, 653, 653], "q = (1/2, 0, 1/2)": [81, 81, 96, 96, 118, 118, 143, 143, 151, 151, 156, 156, 185, 185, 199, 199, 257, 257, 283, 283, 330, 330, 353, 353, 359, 359, 458, 458, 472, 472, 529, 529, 646, 646, 648, 648], "q = (0, 1/2, 1/2)": [84, 84, 112, 112, 124, 124, 125, 125, 145, 145, 155, 155, 187, 187, 198, 198, 265, 265, 312, 312, 315, 315, 326, 326, 369, 369, 472, 472, 493, 493, 527, 527, 629, 629, 650, 650], "q = (0, 0, 1/2)": [86, 86, 88, 88, 108, 108, 136, 136, 140, 140, 165, 165, 181, 181, 206, 206, 260, 260, 302, 302, 307, 307, 331, 331, 363, 363, 482, 482, 487, 487, 527, 527, 632, 632, 660, 660], "q = (1/2, 1/2, 0)": [97, 97, 103, 103, 118, 118, 130, 130, 147, 147, 153, 153, 179, 179, 196, 196, 265, 265, 305, 305, 310, 310, 330, 330, 367, 367, 476, 476, 491, 491, 524, 524, 638, 638, 647, 647]}, "dispersion_cm-1": {"(ζ, 0, 0)": {"ζ = 0": [0, 0, 0, 76, 114, 121, 145, 150, 153, 162, 168, 170, 180, 191, 201, 203, 247, 261, 269, 274, 324, 334, 338, 360, 362, 363, 458, 462, 472, 523, 526, 541, 641, 646, 646, 673], "ζ = 1/4*": [37, 41, 82, 88, 114, 123, 128, 148, 155, 156, 164, 173, 178, 196, 201, 203, 258, 265, 278, 282, 322, 326, 328, 349, 361, 371, 462, 468, 476, 502, 541, 549, 634, 640, 642, 673], "ζ = 1/2": [61, 69, 87, 96, 110, 130, 131, 145, 145, 150, 170, 175, 190, 198, 200, 202, 257, 263, 303, 306, 309, 312, 313, 340, 360, 376, 466, 473, 482, 493, 541, 560, 623, 632, 641, 674]}, "(0, ζ, 0)": {"ζ = 0": [0, 0, 0, 76, 115, 115, 145, 150, 156, 156, 170, 176, 180, 192, 198, 203, 246, 263, 264, 304, 324, 331, 338, 360, 361, 363, 458, 458, 462, 472, 523, 541, 637, 645, 646, 660], "ζ = 1/4*": [40, 56, 56, 89, 104, 128, 143, 144, 148, 159, 167, 176, 183, 187, 190, 196, 255, 268, 271, 297, 326, 331, 340, 346, 364, 371, 457, 458, 470, 473, 524, 539, 637, 643, 648, 658], "ζ = 1/2": [76, 76, 91, 91, 110, 110, 143, 143, 153, 153, 164, 164, 183, 183, 191, 191, 267, 267, 284, 284, 332, 332, 336, 336, 370, 370, 458, 458, 475, 475, 531, 531, 639, 639, 653, 653]}, "(0, 0, ζ)": {"ζ = 0": [0, 0, 0, 76, 114, 116, 121, 145, 150, 156, 168, 170, 180, 191, 198, 203, 254, 261, 264, 269, 324, 334, 338, 360, 362, 363, 458, 462, 472, 509, 523, 541, 641, 642, 646, 670], "ζ = 1/4*": [44, 46, 78, 94, 108, 112, 126, 133, 149, 158, 163, 168, 180, 181, 202, 205, 257, 264, 278, 280, 317, 326, 335, 347, 361, 366, 464, 473, 478, 502, 524, 536, 636, 638, 651, 666], "ζ = 1/2": [86, 86, 88, 88, 108, 108, 136, 136, 140, 140, 165, 165, 181, 181, 206, 206, 260, 260, 302, 302, 307, 307, 331, 331, 363, 363, 482, 482, 487, 487, 527, 527, 632, 632, 660, 660]}}, "density_of_states": {"bin_width_cm-1": 40, "percent_of_modes": [0, 4, 10, 15, 14, 1, 7, 6, 9, 5, 0, 8, 3, 5, 0, 4, 7]}, "mean_frequency_cm-1": 303, "mean_frequency_by_element_cm-1": {"Li": 299, "Cu": 290, "F": 307}, "debye_temperature_of_the_mean_frequency_K": 581, "widest_gap_cm-1": 81, "branch_groups": [{"branches": 16, "range_cm-1": [0, 209], "kinetic_energy_percent": {"F": 67, "Cu": 20, "Li": 13}}, {"branches": 10, "range_cm-1": [246, 376], "kinetic_energy_percent": {"F": 67, "Li": 20, "Cu": 13}}, {"branches": 6, "range_cm-1": [457, 560], "kinetic_energy_percent": {"F": 70, "Li": 30}}, {"branches": 4, "range_cm-1": [623, 680], "kinetic_energy_percent": {"F": 60, "Cu": 39}}], "zero_point_energy_meV_per_atom": 56.4, "vibrational_free_energy_meV_per_atom": {"50 K": 56, "100 K": 54, "200 K": 43, "298 K": 23, "600 K": -76, "1000 K": -263}, "vibrational_entropy_J_per_K_mol_atoms": {"50 K": 1.7, "100 K": 6.3, "200 K": 15.6, "298 K": 23.1, "600 K": 38.6, "1000 K": 50.9}, "isochoric_heat_capacity_J_per_K_mol_atoms": {"50 K": 3.9, "100 K": 9.8, "200 K": 16.9, "298 K": 20.3, "600 K": 23.6, "1000 K": 24.4}, "isochoric_specific_heat_at_298_K_J_per_g_K": 0.833, "mean_on_site_force_constant_N_per_m": {"Li": 45, "Cu": 502, "F": 140}, "rms_displacement_along_one_axis_at_298_K_Å": {"Li": 0.178, "Cu": 0.094, "F": 0.123}, "rms_displacement_along_one_axis_at_0_K_Å": {"Li": 0.105, "Cu": 0.042, "F": 0.066}, "rms_displacement_by_axis_at_298_K_Å": {"Li": {"a": 0.193, "b": 0.199, "c": 0.184}, "Cu": {"a": 0.096, "b": 0.099, "c": 0.091}, "F": {"a": 0.126, "b": 0.131, "c": 0.125}}}, "structure": {"cell": {"a": 5.562, "b": 4.719, "c": 5.785, "beta": 119.79}, "sites": [["Li", "2a", 0, 0, 0], ["Cu", "2d", 0.5, 0, 0.5], ["F", "4e", 0.1835, 0.1906, 0.3619], ["F", "4e", 0.3458, 0.7085, 0.7063]], "relaxed_in": "r²SCAN", "starting_structure": "a calculated one from the Materials Project"}, "ground_state": {"method": "r²SCAN", "program": "dft", "energy_above_hull_meV_per_atom": 56, "magnetic_order": "none"}, "notes_on_the_results": {"notes": ["The zone's boundary is listed only where a wave doubles the cell. The softest mode there has 51% of its kinetic energy on F and 49% on Cu, and moves the atoms mostly along c.", "The remaining notes are on the crystal's structure and ground state.", "The crystal lies 56 meV per atom above another structure of this formula, one from the Materials Project in space group P2_1/c too but with its atoms arranged differently."]}, "run_times": {"this_property": ["r²SCAN single point (12 atoms, 240 k-points): 26 s on 4 vCPUs (Intel Xeon).", "r²SCAN single point, 90 runs: from 5 s (12 atoms, 240 k-points) to 48 s (24 atoms, 120 k-points) on 16 vCPUs, summing to 27 min.", "r²SCAN DFPT permittivity and Born charges with their ground state (12 atoms, 192 k-points, further k-points of its own for the field's response): 36 s on 16 vCPUs (Intel Xeon).", "phonopy, phonon spectrum and thermal properties from given force constants (12 atoms): 4 s on 4 vCPUs (AMD EPYC).", "phonopy, phonon density of states from given force constants (12 atoms): 3 s on 4 vCPUs (AMD EPYC).", "phonopy, phonon dispersion from given force constants (12 atoms): 1 s on 4 vCPUs (AMD EPYC).", "Together these used 7.3 vCPU-hours."]}}